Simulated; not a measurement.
{"formula": "LaCuMgSe3", "space_group": "P2_1/m", "property": "elastic stiffness", "method": {"name": "r²SCAN, from the stresses under strains of about 1% with the atoms relaxed, at 0 K", "program": "dft", "known_error": "In our tests of r²SCAN on semiconductors and insulators without moments, the bulk modulus was typically 6% from the measured one (167 crystals), and the shear modulus 4%, mostly too high (57)."}, "notes": ["The constants are the independent ones, in Voigt's notation, with x along a and y in the plane of a and b.", "The first three moduli are a polycrystal's, as Hill's means of Reuss's and Voigt's bounds, and they give the sound speeds and the Debye temperature. The hydrostatic bulk modulus is a single crystal's, in the limit of zero pressure. The minimum conductivity is Cahill's estimate of what vibrations alone would carry in the same solid fully disordered, at high temperature, and isn't the crystal's.", "An elastically stable crystal can still have unstable vibrations.", "The remaining notes are on the crystal's structure and ground state.", "r²SCAN puts Cu's and Ag's filled d levels too high, so such a compound's gap is typically 0.6 to 1.1 eV too narrow, and can close."], "values": {"bulk_modulus_GPa": 58.2, "shear_modulus_GPa": 31.0, "young_modulus_GPa": 79.1, "poisson_ratio": 0.27, "elastically_stable": true, "elastic_constants_GPa": {"C11": 77.7, "C12": 34.2, "C13": 44.2, "C22": 130, "C23": 38.2, "C33": 100, "C44": 30.3, "C55": 31.0, "C66": 35.2, "C15": -9.6, "C25": -3.3, "C35": -7.3, "C46": -2.3}, "density_g_per_cm3": 5.58, "hydrostatic_bulk_modulus_GPa": 56.3, "bulk_modulus_bounds_GPa": [56.3, 60.1], "shear_modulus_bounds_GPa": [30.0, 32.0], "universal_anisotropy_index": 0.4, "bulk_over_shear_modulus": 1.88, "young_moduli_along_x_y_z_GPa": [54.3, 110, 71.9], "linear_compressibilities_along_x_y_z_per_TPa": [8.87, 4.06, 4.84], "longitudinal_sound_speed_km_per_s": 4.23, "transverse_sound_speed_km_per_s": 2.36, "mean_sound_speed_km_per_s": 2.63, "debye_temperature_K": 275, "minimum_lattice_thermal_conductivity_W_per_m_K": 0.62}, "structure": {"cell": {"a": 8.068, "b": 4.011, "c": 8.76, "beta": 103.18}, "sites": [["La", "2e", 0.1872, 0.25, 0.2431], ["Cu", "2e", 0.0754, 0.25, 0.577], ["Mg", "2e", 0.6607, 0.25, 0.1537], ["Se", "2e", 0.1022, 0.25, 0.8629], ["Se", "2e", 0.5688, 0.25, 0.8414], ["Se", "2e", 0.7611, 0.25, 0.478]], "relaxed_in": "r²SCAN", "starting_structure": "a calculated one from the Alexandria database"}, "ground_state": {"method": "r²SCAN", "program": "dft", "energy_above_hull_meV_per_atom": 12, "magnetic_order": "none"}, "run_times": {"this_property": ["r²SCAN relaxation in a fixed cell for the elastic constants, 9 runs (12 atoms, 72 k-points): from 12 s (4 steps) to 23 s (5 steps) on 16 vCPUs (AMD EPYC), summing to 2.6 min."]}}